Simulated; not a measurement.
{"formula": "TaMnIrGa", "space_group": "F-43m", "property": "Mössbauer parameters", "of": {"nucleus": "193Ir"}, "method": {"name": "r²SCAN", "program": "dft", "known_error": "In our tests its isomer shifts missed 7 measured ones by 0.12 mm/s on average, of a range of 2.5, but none was in an alloy."}, "notes": ["The parameters are for atoms at rest. They are calculated with harder PAW data than usual. Velocities are for the γ ray of 73 keV.", "The isomer shift is against Ir metal, from the density at the nucleus by a straight line that is fitted to the measured shifts of 7 sites. So few sites make the known error itself unsure, and five of them are complex ions, which we calculated in salts of our own choice.", "The values leave out spin–orbit coupling.", "The remaining notes are on the crystal's structure and ground state.", "In an intermetallic compound, boride, carbide or silicide of a transition metal, the gap in r²SCAN can be too wide as well as too narrow."], "structure": {"cell": {"a": 6.085}, "sites": [["Ta", "4a", 0, 0, 0], ["Mn", "4c", 0.25, 0.25, 0.25], ["Ir", "4d", 0.75, 0.75, 0.75], ["Ga", "4b", 0.5, 0.5, 0.5]], "relaxed_in": "r²SCAN", "starting_structure": "a calculated one from the Open Quantum Materials Database"}, "values": {"sites": {"Ir": {"isomer_shift_mm_per_s": 0.54, "quadrupole_splitting_mm_per_s": 0}}}, "ground_state": {"method": "r²SCAN", "program": "dft", "energy_above_hull_meV_per_atom": 75, "magnetic_order": "none"}, "notes_on_the_results": {"notes": ["By Löwdin's projections, Ir's d orbitals hold 7.96 electrons. These counts move charge from anions to cations, so they compare only between sites with like neighbours, and to about 0.03 electron."]}, "run_times": {"this_property": ["r²SCAN single point with electric field gradients (4 atoms, 9×9×9 k-mesh, 800 eV cutoff): 15 s on 4 vCPUs (AMD EPYC).", "r²SCAN single point (4 atoms, 9×9×9 k-mesh): 5 s on 4 vCPUs (AMD EPYC).", "Together these used 80 vCPU-seconds."]}}